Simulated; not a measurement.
{"formula": "K3B3O4(OH)4·2H2O", "space_group": "Cmc2_1", "property": "band gap under pressure", "method": {"name": "r²SCAN, from cells of slightly less and more volume with the shape and atoms relaxed, at 0 K", "program": "dft", "known_error": "In our tests of r²SCAN on nine mostly stiff crystals without moments, the gap's dE/d ln V was on average 1.0 eV from the measured one and its dE/dP 7 meV per GPa, though a soft crystal's error per GPa can be many times that."}, "notes": ["The remaining notes are on the crystal's structure and ground state.", "The gap in r²SCAN is typically 20 to 30% too narrow, by our tests."], "values": {"gap_slope_with_pressure_meV_per_GPa": 89.7, "gap_slope_with_log_volume_eV": -3.3, "least_direct_gap_slope_with_log_volume_eV": -3.49, "hydrostatic_bulk_modulus_GPa": 36.8}, "structure": {"cell": {"a": 13.612, "b": 7.797, "c": 8.989}, "sites": [["K", "4a", 0, 0.0623, 0], ["K", "8b", 0.2116, 0.4519, 0.0077], ["H", "8b", 0.0776, 0.272, 0.5356], ["H", "8b", 0.1007, 0.2225, 0.7596], ["H", "8b", 0.1601, 0.0484, 0.77], ["H", "8b", 0.2321, 0.2184, 0.2403], ["B", "4a", 0, 0.4779, 0.7421], ["B", "8b", 0.092, 0.2522, 0.3052], ["O", "4a", 0, 0.1685, 0.2745], ["O", "4a", 0, 0.3115, 0.697], ["O", "8b", 0.0882, 0.438, 0.2657], ["O", "8b", 0.1249, 0.2319, 0.4616], ["O", "8b", 0.1592, 0.1672, 0.8077], ["O", "8b", 0.169, 0.1677, 0.2122]], "relaxed_in": "r²SCAN", "starting_structure": "a measured one from the Crystallography Open Database"}, "ground_state": {"method": "r²SCAN", "program": "dft", "energy_above_hull_meV_per_atom": 0, "band_gap_eV": 5.3, "magnetic_order": "none"}, "notes_on_the_results": {"notes": ["With 2% less and more volume (steps of 0.02 in ln V), and the shape and atoms relaxed, the pressure changes by +0.78 and −0.69 GPa, which is a bulk modulus of 36.8 GPa. Each 1% of volume changes a by 0.17%, b by 0.35% and c by 0.48%.", "The r²SCAN gap changes by +65 meV when squeezed and by −67 meV when stretched, so dE/d ln V is −3.30 eV and dE/dP is 89.7 meV per GPa.", "The least direct gap changes by +69 meV when squeezed and by −71 meV when stretched, so its dE/d ln V is −3.49 eV and its dE/dP is 94.7 meV per GPa."]}, "run_times": {"this_property": ["r²SCAN relaxation in a fixed cell, 6 runs (48 atoms, 90 k-points): from 39 s (4 steps) to 63 s (6 steps) on 16 vCPUs (AMD EPYC), summing to 5.0 min.", "r²SCAN single point with band energies, 3 runs (48 atoms, 3×3×3 k-mesh, bands at 28 k-points): 17 s each on 16 vCPUs (AMD EPYC), summing to 51 s.", "Together these used 94 vCPU-minutes."]}}